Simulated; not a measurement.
{"formula": "C16H17IO3", "space_group": "P-1", "property": "orbital make-up of the electronic states", "method": {"name": "r²SCAN+rVV10, with Löwdin's projections of the states", "program": "our DFT code", "known_error": "In our tests on 61 crystals, our DFT code and VASP agreed within 0.05 eV on a centre and 1 point on a share nine times in ten, but another choice of orbitals often changes a share by 10 to 60% of itself, and typically moves a centre by 0.1 eV, or by 0.3 for an early metal's d and 0.7 for a metal's p."}, "notes": ["Our DFT code projects the states on free atoms' orbitals, made orthogonal by Löwdin's method, and our own script averages over energy, so counts and shares are approximate.", "A shell's centre is the mean energy of the middle 80% of its filled states, over all its element's atoms, and its marks are the means around their 10% and 90% points. Its count includes its share of the bonds, so a formally empty shell has one too.", "What a shell has below the lowest energy that is counted, as in the 2s bands of N, O and F, is left out, so its count can be short.", "Energies are from the valence-band top, and states are counted down to −12 eV. A shell may have gaps between its marks, so its centre is a mean and needn't be a level. Weight in a distant band can pull a mark far out, and the centre too.", "The shares of the highest filled and the lowest empty state are means over any states that are degenerate with them. Those within 0.3 eV can differ, since a flatter band nearby can outweigh that state.", "The rest of the states lies in shells that aren't named, such as most elements' outer s, or in no orbital, as between the atoms.", "These states are calculated without spin–orbit coupling, which would split I 5p.", "The remaining notes are on the crystal's structure and ground state.", "In a crystal of molecules, the gap in r²SCAN+rVV10 was typically 35 to 45% narrower than by G₀W₀ in our tests."], "values": {"filled_shells": {"C 2p": {"electrons_per_atom": 2.8, "centre_eV": -5.05, "lower_mark_eV": -9.3, "upper_mark_eV": -1.5}, "H 1s": {"electrons_per_atom": 0.7, "centre_eV": -5.56, "lower_mark_eV": -9.8, "upper_mark_eV": -2.6}, "O 2p": {"electrons_per_atom": 4.4, "centre_eV": -4.07, "lower_mark_eV": -7.9, "upper_mark_eV": -0.9}, "I 5p": {"electrons_per_atom": 4.9, "centre_eV": -1.95, "lower_mark_eV": -5.0, "upper_mark_eV": -0.7}}, "shares_within_0.3_eV_of_the_valence_band_top_percent": {"C 2p": 44, "O 2p": 40, "I 5p": 11, "H 1s": 3, "the rest": 3}, "shares_within_0.3_eV_of_the_conduction_band_bottom_percent": {"C 2p": 63, "O 2p": 25, "I 5p": 2, "H 1s": 2, "the rest": 8}, "shares_of_the_highest_filled_state_percent": {"C 2p": 46, "O 2p": 36, "I 5p": 14, "H 1s": 2, "the rest": 3}, "shares_of_the_lowest_empty_state_percent": {"C 2p": 62, "O 2p": 22, "I 5p": 4, "H 1s": 2, "the rest": 9}}, "structure": {"cell": {"a": 7.533, "b": 10.038, "c": 10.569, "alpha": 78.79, "beta": 74.4, "gamma": 69.23}, "sites": [["C", "2i", 0.0021, 0.1463, 0.3625], ["C", "2i", 0.0173, 0.2372, 0.4544], ["C", "2i", 0.0304, 0.4233, 0.2529], ["C", "2i", 0.0865, 0.7767, 0.7338], ["C", "2i", 0.1246, 0.3314, 0.8148], ["C", "2i", 0.1272, 0.3347, 0.3685], ["C", "2i", 0.1532, 0.6171, 0.7352], ["C", "2i", 0.1945, 0.6651, 0.4858], ["C", "2i", 0.2917, 0.5792, 0.6008], ["C", "2i", 0.2882, 0.7814, 0.2573], ["C", "2i", 0.2989, 0.7602, 0.3901], ["C", "2i", 0.3207, 0.4266, 0.087], ["C", "2i", 0.3641, 0.8798, 0.1685], ["C", "2i", 0.3945, 0.8361, 0.4304], ["C", "2i", 0.4511, 0.959, 0.2108], ["C", "2i", 0.469, 0.9351, 0.3415], ["H", "2i", 0.0746, 0.3577, 0.9167], ["H", "2i", 0.0602, 0.0307, 0.3756], ["H", "2i", 0.0931, 0.1751, 0.5322], ["H", "2i", 0.1103, 0.2283, 0.8104], ["H", "2i", 0.178, 0.5917, 0.4293], ["H", "2i", 0.2217, 0.5609, 0.8177], ["H", "2i", 0.2172, 0.7211, 0.2249], ["H", "2i", 0.2775, 0.3244, 0.7787], ["H", "2i", 0.2848, 0.5434, 0.0699], ["H", "2i", 0.3289, 0.4648, 0.5952], ["H", "2i", 0.353, 0.8958, 0.0661], ["H", "2i", 0.4259, 0.6001, 0.5961], ["H", "2i", 0.3976, 0.3808, -0.0057], ["H", "2i", 0.4133, 0.384, 0.1588], ["H", "2i", 0.4116, 0.8178, 0.5314], ["H", "2i", 0.4588, 0.0058, 0.6257], ["H", "2i", 0.4948, 0.9614, 0.8573], ["O", "2i", 0.0069, 0.4338, 0.7307], ["O", "2i", 0.1489, 0.3859, 0.1284], ["O", "2i", 0.2747, 0.3437, 0.3861], ["I", "2i", 0.1349, 0.8712, 0.8748]], "relaxed_in": "r²SCAN+rVV10", "starting_structure": "a measured one from the Crystallography Open Database"}, "ground_state": {"method": "r²SCAN+rVV10", "program": "our DFT code", "energy_above_hull_meV_per_atom": 228, "magnetic_order": "none"}, "run_times": {"this_property": ["Our DFT code, r²SCAN+rVV10 single point with density of states (74 atoms, 36 k-points, 288-point k-mesh for the density of states): 9.7 min on 16 vCPUs (Intel Xeon)."]}}